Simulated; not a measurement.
{"formula": "V4Ga5Al", "space_group": "P4/m", "property": "electric field gradients and quadrupole couplings", "method": {"name": "r²SCAN", "program": "dft", "known_error": "In our tests on 74 crystals, none a known magnet or with a U, 83 quadrupole couplings lay typically 10% from the measured ones, but small ones can be far off, and in four salts with nearly degenerate d orbitals Fe's Mössbauer splittings were mostly 1.6 to 3 times too large."}, "notes": ["The gradients are for atoms at rest. Vzz is the tensor's principal value of largest size. A coupling is the size of eQVzz/h, for the isotope's tabulated quadrupole moment Q (Stone, IAEA, INDC(NDS)-0833, 2021). A site's number counts its element's sites in the structure's order.", "The gradients are those of the magnetic state, whose order, uneven filling of the orbitals or slight distortion can give a site a gradient or an asymmetry that the structure's symmetry forbids. Where it makes a site's atoms differ, the largest is given. An NQR line leaves out the hyperfine field of that order, which would split it."], "caution": "Some of these results are doubtful; see the notes after them.", "structure": {"cell": {"a": 5.972, "c": 4.026}, "sites": [["V", "4j", 0.1993, 0.3771, 0], ["Ga", "1a", 0, 0, 0], ["Ga", "4k", 0.1063, 0.6834, 0.5], ["Al", "1d", 0.5, 0.5, 0.5]], "relaxed_in": "r²SCAN", "starting_structure": "a calculated one from the Open Quantum Materials Database"}, "values": {"sites": {"V": {"Vzz_1e21_V_per_m2": -0.68, "asymmetry": 0.6, "isotope": "51V", "quadrupole_coupling_size_MHz": 0.853, "highest_NQR_line_MHz": 0.176}, "Ga1": {"Vzz_1e21_V_per_m2": 10.8, "asymmetry": 0.0, "isotope": "69Ga", "quadrupole_coupling_size_MHz": 44.5, "highest_NQR_line_MHz": 22.3}, "Ga2": {"Vzz_1e21_V_per_m2": -6.36, "asymmetry": 0.83, "isotope": "69Ga", "quadrupole_coupling_size_MHz": 26.3, "highest_NQR_line_MHz": 14.6}, "Al": {"Vzz_1e21_V_per_m2": -2.01, "asymmetry": 0.0, "Vzz_axis": "along c", "isotope": "27Al", "quadrupole_coupling_size_MHz": 7.11, "highest_NQR_line_MHz": 2.13}}}, "ground_state": {"method": "r²SCAN", "program": "dft", "energy_above_hull_meV_per_atom": 64, "magnetic_order": "antiferromagnetic"}, "notes_on_the_results": {"notes": ["By Löwdin's projections, Al's p orbital along the axis of Vzz holds 0.95 electrons, and the two across it 0.72 each on average. These counts move charge from anions to cations, so they compare only between sites with like neighbours, and to about 0.03 electron. In our tests such counts followed large changes of a gradient, but not always those of about 10%.", "At V, Ga1 and Ga2, a coarser mesh of k-points may change the gradient by up to a quarter, or by 0.04 × 10²¹ V/m² where it is small.", "Where the asymmetry is near 1, Vzz's sign and axis say little.", "The remaining notes are on the crystal's structure and ground state.", "Only some starts reach its moments, and DFT often gives such a metal moments that the real one lacks, so this one's may not be real."]}, "run_times": {"this_property": ["r²SCAN single point with electric field gradients, 2 runs (20 atoms, spin-polarised): 34 s (300 k-points) and 56 s (640 k-points) on 16 vCPUs (Intel Xeon).", "r²SCAN single point (20 atoms, 300 k-points, spin-polarised): 59 s on 16 vCPUs (Intel Xeon).", "Together these used 40 vCPU-minutes."]}}